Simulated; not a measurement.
{"formula": "KPb2InBr6", "space_group": "R3", "property": "band gap", "method": {"name": "HSE06, without phonons or spin–orbit coupling, but for the values that name the coupling", "program": "dft", "known_error": "In our tests on 56 compounds of Tl, Pb or Bi, HSE06 without spin–orbit coupling missed the measured gap by 0.5 eV on average, and was usually too wide."}, "notes": ["HSE06's band edges were sought on its k-mesh, at points where the ground state's bands lie at or near their edges, and where its own levels pointed to a narrower gap. So a place that symmetry doesn't fix is usually taken from those bands, and is only rough.", "The change that spin–orbit coupling makes to the gap is from HSE06 made self-consistent with it.", "If this is a halide perovskite, its gap with the coupling is far too narrow: in our tests by 0.5 eV with germanium, and in static cubic cells by 1.1 to 2.1 with tin and 1.5 with lead.", "Coordinates of k are in the reciprocal axes of the conventional cell."], "structure": {"cell": {"a": 8.115, "c": 19.519}, "sites": [["K", "3a", 0, 0, 0], ["Pb", "3a", 0, 0, 0.2189], ["Pb", "3a", 0, 0, 0.7176], ["In", "3a", 0, 0, 0.499], ["Br", "9b", 0.066, 0.3657, 0.2865], ["Br", "9b", 0.0735, 0.7169, 0.7909]], "relaxed_in": "r²SCAN+rVV10", "starting_structure": "a calculated one from the Alexandria database"}, "values": {"band_gap_eV": 3.27, "gap_type": "indirect", "valence_top_at": "zone-boundary point k = (0, 0, 1.5)", "conduction_bottom_at": "near k = (0.09, 0.07, 0.07)", "least_direct_gap_eV": 3.39, "least_direct_gap_at": "Γ", "band_gap_with_spin_orbit_eV": 2.19, "least_direct_gap_with_spin_orbit_eV": 2.24}, "ground_state": {"method": "r²SCAN+rVV10", "program": "dft", "energy_above_hull_meV_per_atom": 60, "band_gap_eV": 2.85, "band_gap_with_spin_orbit_eV": 1.79, "magnetic_order": "none"}, "run_times": {"this_property": ["HSE06 single point with band energies, 2 runs (10 atoms): 19 s (2×2×2 k-mesh, bands at 2 k-points) and 43 s (3×3×3 k-mesh, bands at 6 k-points) on 16 vCPUs (Intel Xeon).", "HSE06+SOC single point with band energies (10 atoms, 2×2×2 k-mesh, bands at 2 k-points): 2.2 min on 16 vCPUs (Intel Xeon).", "Together these used 51 vCPU-minutes."]}}